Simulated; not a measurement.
{"formula": "Ca2TiO4", "space_group": "I4/mmm", "property": "surface energy and band edges", "of": {"face": "(1 0 0)", "termination": "Ca2TiO4, with Ca2TiO4 at 1.91 Å beneath it as cut"}, "method": {"name": "r²SCAN on a slab, with HSE06 for the band edges that are marked so", "program": "dft", "known_error": "In our tests on ten faces, ionisation energies were on average 0.4 eV off in HSE06 and 0.8 in r²SCAN, and up to 1.1 and 1.7 too low (MgO), and seven faces' affinities 0.3 and 0.4 eV off on average, and up to 0.9 and 1.2; the surface energy is untested."}, "notes": ["The band edges are the crystal's own, and leave out the face's states in the gap.", "The cut breaks 26.4 Ca–O (2.58 to 2.71 Å) and 4.4 Ti–O (1.91 Å) bonds per nm², for the two new faces together.", "The slab is bare and stoichiometric. A learned potential (PET-OMat) chose its cut and starting positions, from which r²SCAN relaxed it, with its middle held. A reconstruction may have been missed.", "The remaining notes are on the crystal's structure and ground state.", "The gap in r²SCAN is typically 20 to 30% too narrow, by our tests."], "caution": "The crystal's structure or ground state is in some doubt; see the notes after the results.", "values": {"surface_energy_J_per_m2": 1.06, "ionisation_energy_eV": 5.06, "electron_affinity_eV": 2.7, "ionisation_energy_hse06_eV": 5.69, "electron_affinity_hse06_eV": 2.26, "gap_at_face_eV": 2.17, "filled_surface_states_above_valence_top_eV": 0.19, "tensile_surface_stress_averaged_over_directions_N_per_m": 1.4, "outer_atoms_move_out_from_slab_middle_A": {"O": {"least": -0.28, "greatest": 0.16}, "Ca": -0.3, "Ti": -0.07}}, "structure": {"cell": {"a": 3.817, "c": 11.887}, "sites": [["Ca", "4e", 0, 0, 0.3538], ["Ti", "2a", 0, 0, 0], ["O", "4c", 0, 0.5, 0], ["O", "4e", 0, 0, 0.1657]], "relaxed_in": "r²SCAN", "starting_structure": "a calculated one from the Materials Project", "slab": {"atoms": 63, "thickness_A": 17.2, "surface_cell": {"a": 3.82, "b": 11.89, "gamma": 90.0}}}, "ground_state": {"method": "r²SCAN", "program": "dft", "energy_above_hull_meV_per_atom": 43, "magnetic_order": "none"}, "notes_on_the_results": {"notes": ["The remaining notes are on the crystal's structure and ground state.", "The crystal lies 43 meV per atom above another structure of this formula, one built by analogy with a form of Ca₂GeO₄, in space group Pnma."]}, "run_times": {"this_property": ["The learned potential PET-OMat, first guess at the structure, which DFT may not use (7 atoms): 11 s on 4 vCPUs (AMD EPYC).", "The learned potential PET-OMat, screening and relaxations of candidate slabs, 4 runs (at most 128 atoms): from 73 s (1 face) to 5.6 min (13 faces) on 16 vCPUs, summing to 10 min.", "r²SCAN relaxation in a fixed cell, 6 runs (cell with vacuum): from 24 s (56 atoms, 6 k-points, 5 steps) to 2.2 min (84 atoms, 6 k-points, 9 steps) on 16 vCPUs (Intel Xeon), summing to 6.7 min.", "r²SCAN single point, 7 runs (cell with vacuum): from 14 s (42 atoms, 8 k-points) to 56 s (56 atoms, 18 k-points) on 16 vCPUs, summing to 3.4 min.", "r²SCAN single point, 5 runs: from 8 s (14 atoms, 90 k-points) to 2.0 min (42 atoms, 12 k-points, cell with vacuum) on 4 vCPUs, summing to 3.5 min.", "r²SCAN single point with band energies, 3 runs (cell with vacuum): from 92 s (63 atoms, 12 k-points, bands at 21 k-points) to 2.3 min (56 atoms, 18 k-points, bands at 35 k-points) on 16 vCPUs (Intel Xeon), summing to 5.5 min.", "r²SCAN single point with band energies, 2 runs (7 atoms, bands at 1 k-point): 5 s (147 k-points) and 5 s (72 k-points) on 4 vCPUs (Intel Xeon).", "HSE06 single point with band energies (7 atoms, 147 k-points, bands at 2 k-points): 32 s on 16 vCPUs (Intel Xeon).", "HSE06 single point, 3 runs (cell with vacuum): from 87 s to 2.6 min (both of those: 42 atoms, 8 k-points) on 16 vCPUs (Intel Xeon), summing to 5.8 min.", "Together these used 8.8 vCPU-hours.", "These runs were for 3 cuts of its faces together."]}}